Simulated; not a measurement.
{"formula": "NaAu(SO4)2", "space_group": "P2_1/c", "property": "Seebeck coefficient against doping and temperature", "of": {"carriers": "electrons"}, "method": {"name": "Boltzmann equation at a constant relaxation time, on r²SCAN's bands with spin–orbit coupling", "program": "The DFT code and BoltzTraP2 26.3.1", "known_error": "In our only tests with gaps over 1 eV in r²SCAN, on three oxides and TiCoSb, whose gaps reach 2.2 eV, it fell short of all 14 measured coefficients, typically by a third. Our checks add no k-points between the lines that a note describes, so a value can occasionally be off by several times what they show, above all where many bands cross near an edge, as in a supercell."}, "notes": ["Each mass is that of one parabolic band with as many electrons and the same conductivity or Seebeck coefficient.", "While one sign of carrier conducts, the coefficient depends on how the relaxation time changes with energy, and not on its length. The second set of values has scattering in proportion to the density of states, which in doped crystals missed measurements by more, nearly always falling short, and sometimes had the wrong sign.", "Doping only moves the Fermi level in the static crystal's bands, which is crude at 10²¹ per cm³. Phonon drag and polarons are left out, and whether the crystal can be so doped or so heated isn't calculated.", "The remaining notes are on the crystal's structure and ground state.", "In our tests on compounds of Rh, Ir, Pd, Pt or Au with oxygen or a halogen, the gap in r²SCAN was typically 30 to 50% narrower than HSE06's, which may itself be too wide."], "caution": "Some of these results are doubtful; see the notes after them.", "values": {"net_doping_per_cm3": [1e+18, 1e+19, 1e+20, 1e+21], "seebeck_coefficient_microvolt_per_K": {"300 K": [-820, -621, -422, -220], "600 K": [-822, -623, -424, -220], "900 K": [-820, -621, -422, -217]}, "seebeck_coefficient_with_scattering_by_density_of_states_microvolt_per_K": {"300 K": [-844, -646, -447, -247], "600 K": [-837, -638, -439, -235], "900 K": [-829, -631, -432, -227]}, "seebeck_coefficient_by_axis_microvolt_per_K": {"best conducting": {"300 K": [-823, -624, -426, -223], "600 K": [-824, -625, -426, -222], "900 K": [-821, -622, -423, -218]}, "second": {"300 K": [-793, -594, -395, -191], "600 K": [-803, -604, -405, -201], "900 K": [-806, -608, -409, -204]}, "third": {"300 K": [-780, -582, -383, -178], "600 K": [-793, -595, -396, -190], "900 K": [-798, -600, -401, -195]}}, "conductivity_over_relaxation_time_1e18_per_ohm_m_s": {"300 K": [0.0012, 0.012, 0.12, 1.2], "600 K": [0.00079, 0.0079, 0.079, 0.75], "900 K": [0.00058, 0.0058, 0.057, 0.54]}, "conductivity_over_relaxation_time_by_axis_1e18_per_ohm_m_s": {"best conducting": {"300 K": [0.0034, 0.034, 0.34, 3.2], "600 K": [0.0022, 0.022, 0.22, 2.1], "900 K": [0.0016, 0.016, 0.16, 1.5]}, "second": {"300 K": [0.00018, 0.0018, 0.018, 0.17], "600 K": [9.7e-05, 0.00097, 0.0096, 0.088], "900 K": [6.5e-05, 0.00065, 0.0065, 0.06]}, "third": {"300 K": [0.00015, 0.0015, 0.015, 0.13], "600 K": [7.3e-05, 0.00073, 0.0072, 0.065], "900 K": [4.7e-05, 0.00047, 0.0046, 0.042]}}, "fermi_level_above_the_conduction_band_bottom_eV": {"300 K": [-0.21, -0.15, -0.09, -0.03], "600 K": [-0.45, -0.33, -0.21, -0.08], "900 K": [-0.69, -0.51, -0.33, -0.14]}, "conductivity_mass_in_electron_masses": {"300 K": [23, 23, 23, 24], "600 K": [35, 35, 36, 38], "900 K": [49, 49, 49, 52]}, "seebeck_mass_in_electron_masses": {"300 K": [12, 12, 12, 11], "600 K": [6.4, 6.4, 6.3, 5.7], "900 K": [4.2, 4.2, 4.1, 3.7]}, "highest_power_factor_over_relaxation_time_1e10_W_per_m_K2_s": {"300 K": 5.7, "600 K": 3.6, "900 K": 2.5}, "doping_at_that_power_factor_per_cm3": {"300 K": 1e+21, "600 K": 1e+21, "900 K": 1e+21}, "seebeck_coefficient_at_that_power_factor_microvolt_per_K": {"300 K": -220, "600 K": -220, "900 K": -217}, "gap_of_these_bands_eV": 2.29}, "structure": {"cell": {"a": 4.715, "b": 8.373, "c": 9.165, "beta": 114.73}, "sites": [["Na", "2a", 0, 0, 0], ["Au", "2c", 0, 0, 0.5], ["S", "4e", 0.3968, 0.2093, 0.3868], ["O", "4e", 0.2337, 0.1097, 0.2497], ["O", "4e", 0.2467, 0.7047, 0.0602], ["O", "4e", 0.3185, 0.1233, 0.8709], ["O", "4e", 0.365, 0.1404, 0.5352]], "relaxed_in": "r²SCAN", "starting_structure": "a measured one from the Crystallography Open Database"}, "ground_state": {"method": "r²SCAN", "program": "dft", "energy_above_hull_meV_per_atom": 0, "magnetic_order": "none"}, "notes_on_the_results": {"notes": ["The electrons are so heavy that they may hop rather than move in bands, which the calculation assumes.", "The bands have a gap of 2.29 eV, against a gap of 2.26 eV without spin–orbit coupling.", "Within 0.3 eV of their bottom, the conduction bands have minima at a point near k = (0.31, 0, −0.56) (2 valleys) and at a point near k = (0.31, 0.5, 0.07) (2 valleys, 0.02 eV higher). Here k is in the reciprocal axes of the conventional cell. Valleys with a barrier of under 15 meV between them count as one. Where two bands cross, the interpolation can make the crossing look like a valley.", "The sums count the calculated bands' states within 1.2 eV of the band edges, with BoltzTraP2's limit on the Fermi function's argument (fd._FD_XMAX) set to 60. For the second set, our script finds the mean squared velocity at each energy in bins of 0.005 meV, on up to eight randomly shifted k-meshes.", "BoltzTraP2 interpolated the bands from 216 k-points that symmetry leaves distinct, and misses further points near the edges by about 2 meV. The crystal's lattice planes lie up to 8.4 Å apart, so each k-point near a band edge was put on a line of 16 across the zone, at right angles to those planes. As a check, the sums were repeated with lines of half as many, and with a Fourier series that is smoother from one line to the next, each time with other random shifts. That changes the given tables of Seebeck coefficients and conductivities by 4% or less, with a coefficient's size taken as at least 86 μV/K and at most 500.", "The values without an axis are for grains of all orientations side by side. In so low a symmetry the axes are the conductivity's principal ones, which are found anew at each doping and temperature. It can conduct under 5% as well along the second and along the third as it does at best, so the coefficient there is of little use.", "The highest power factor is sought among the dopings of 10¹⁷ to 10²¹ per cm³ that give the coefficient the carriers' own sign, and leave the Fermi level within 0.5 eV of the gap. At 300, 600 and 900 K it is still rising at one of those limits."]}, "run_times": {"this_property": ["r²SCAN+SOC single point with band energies, 2 runs (24 atoms, 45 k-points): 36 s (bands at 46 k-points) and 37 s (bands at 50 k-points) on 16 vCPUs (AMD EPYC).", "r²SCAN+SOC single point with band energies (24 atoms, 45 k-points, bands at 166 k-points): 83 s on 16 vCPUs (Intel Xeon).", "BoltzTraP2, band interpolation and Boltzmann transport, 3 runs (24 atoms, 14 bands): from 8 s (216 irreducible k-points) to 12 s (116 irreducible k-points) on 4 vCPUs (AMD EPYC), summing to 30 s.", "BoltzTraP2, band interpolation and search for valleys (24 atoms, 14 bands, 56 irreducible k-points): 2 s on 4 vCPUs (Intel Xeon).", "Together these used 44 vCPU-minutes."]}}